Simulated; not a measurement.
{"material": "amorphous SiO₂/largely crystalline HfO₂ with an oxide layer of Gd", "family": "dipole layers between amorphous silica and largely crystalline hafnia", "design": {"dopant": "Gd", "codopant": null, "share": 50}, "added_cations_1e14_per_cm2": {"Gd": 7.26}, "method": "Learned potentials made this structure. NEP89 quenched the two films, and PET-MAD relaxed them, and then, with every mass set to 25 u, melted the middle of the stack at 5000 K, held it at 3200 K for 4.5 ps, cooled it to 1400 K in 9 ps and then to 100 K, and relaxed it. r²SCAN in VASP at 420 eV (PAW, Γ point, dipole correction) then relaxed it for up to 12 steps, towards 0.12 eV/Å. Atoms tagged 0 stayed where the potentials put them, and those tagged 2 moved as one body. A threshold shift is the vacuum step of a blank, which is the same stack with a layer of HfO₂, less this stack's. The learned potential is poor for open 4f shells, so it melted Y in place of Gd, and only the DFT relaxation tells the two apart. There Gd is trivalent, with its 4f electrons held in the core, so their levels are left out of the gap. Our DFT code has no PAW file of Eu, Gd or Yb with 4f in the core, so VASP calculated these cells. The undoped ones are our DFT code's.", "check_against_measurements": "This method missed its check: for six elements, differences between mean shifts were 0.32 V off, where 0.25 was allowed and predicting no change gives 0.44. That supports a large change's direction, and not its size. The other quantities are unchecked. Measured with Gd alone, in other stacks: about −0.35 V from a cap of unknown dose, though +0.11 V without the gate's silicon overlayer (Caraveo-Frescas et al., Applied Physics Letters, 2012).", "limits": "There is no silicon channel, gate metal or fixed charge, and the layer was put at the interface by hand. The potentials have no explicit long-range electrostatics. PET-MAD's energies favour large dipoles more than r²SCAN's do, so it probably exaggerates differences between layers. The slab's free faces can set its gap. The melt's height is fixed by an assumed volume for each oxide, which the added thickness mostly repeats.", "note": "This is one small glass. Its step scatters from glass to glass by 0.6 to 1.2 V, depending on the layer, so only the mean of many is a prediction. A state's shares are of its weight inside VASP's PAW spheres, and another division would give other shares.", "zero_of_the_shifts": "The blank only adds HfO₂ to HfO₂, which should shift nothing, yet its vacuum step lies 0.26 ± 0.05 V from that of the stack with no layer, for an unknown cause. So the zero of these shifts is unsure by about that much, and those from the blank were mostly more negative than the measured ones.", "threshold_shift_of_all_cells_V": {"mean": -0.396, "standard_error": 0.07, "cells": 127, "mean_from_the_stack_with_no_layer": -0.132}, "r2SCAN": {"vacuum_step_hafnia_less_silica_eV": 0.425, "slab_gap_eV": 2.858, "highest_filled_state_shares": {"O": 0.85, "Si": 0.0, "Hf": 0.01, "Gd": 0.14}, "lowest_empty_state_shares": {"O": 0.61, "Si": 0.38, "Hf": 0.0, "Gd": 0.01}, "threshold_shift_V": -2.352, "largest_force_left_eV_per_angstrom": 0.171, "dopants": {"Gd": {"effective_coordination_number": 5.32, "oxygen_bond_angstrom": 2.286, "share_of_its_oxygens_on_Si": 0.42, "share_of_its_oxygens_on_Hf": 0.65}}, "Si_O_Si_bridges": 40, "oxygens_on_one_Si": 15, "O_O_bonds": 0}, "structure_from_the_learned_potentials": {"cell_angstrom": [10.5, 10.5, 29.0], "elements": "O O O O Si O O Si Si Si O O Si O O O O Si Si O O O O O Si Si O Si O O O O O Si Si Si O Si Si Si Si O O O O O O Si O O O O O O O O O O Si Si Si O O Si O O Si O O O Si O O O O O Hf O O Hf O O O O Hf O O O O O O O Hf O Hf O Hf O O Hf O O Hf Hf Hf Hf O Hf Hf O O Hf O O Hf O O O O O O Hf Hf O Hf O O O O O Hf Hf Hf O O Hf O Hf O O Hf O O O Gd O O Gd O O O Gd Gd Gd O Gd O O Gd O Gd O O O", "tags": "10110100000110001001000101100101011111111000110110010101111011101001000121111222212212211111221112221112111221121212212121112112121222221221122211111111111111111111", "positions_angstrom": [[5.845, 6.079, 17.931], [8.428, 9.501, 7.237], [1.237, 2.64, 9.415], [1.077, 9.15, 17.89], [6.46, 1.243, 5.76], [5.463, 6.443, 13.729], [7.334, 5.438, 5.477], [0.918, 10.482, 6.274], [5.293, 10.36, 8.005], [8.407, 6.592, 5.936], [3.147, 2.494, 5.843], [7.642, 4.094, 9.803], [8.456, 7.616, 10.572], [2.041, 4.934, 5.814], [6.105, 4.55, 7.727], [6.341, 0.931, 7.353], [5.326, 0.066, 9.589], [0.314, 2.493, 8.087], [7.405, 8.448, 7.932], [0.888, 10.062, 10.177], [0.814, 1.424, 6.997], [8.409, 8.034, 5.105], [5.873, 8.886, 7.544], [5.202, 5.216, 9.952], [0.693, 5.272, 6.681], [4.137, 0.321, 12.717], [5.268, 1.23, 11.901], [3.574, 0.929, 5.888], [9.287, 2.164, 8.48], [5.066, 2.684, 9.533], [3.861, 0.274, 7.364], [4.801, 9.37, 13.2], [2.281, 0.068, 5.376], [1.169, 9.061, 9.021], [0.528, 9.664, 16.47], [6.658, 5.016, 10.704], [4.159, 4.184, 13.714], [0.778, 6.396, 9.476], [8.492, 2.696, 9.856], [3.157, 4.624, 14.962], [1.541, 9.906, 11.791], [7.872, 6.982, 7.428], [10.147, 10.115, 5.326], [5.003, 0.852, 5.09], [8.628, 8.456, 11.902], [1.81, 7.728, 9.584], [0.218, 3.897, 7.346], [5.751, 1.448, 10.375], [1.472, 3.191, 12.15], [9.927, 5.966, 5.91], [1.153, 6.205, 7.909], [6.915, 0.894, 16.206], [7.592, 0.254, 5.1], [1.643, 8.45, 12.493], [3.555, 4.084, 7.854], [7.384, 1.6, 10.314], [7.023, 7.776, 15.528], [6.35, 4.365, 12.154], [0.758, 3.463, 10.781], [6.264, 4.364, 6.095], [5.644, 4.802, 13.545], [9.846, 7.143, 9.791], [7.408, 6.426, 10.963], [4.898, 4.13, 8.768], [9.671, 3.065, 10.901], [6.743, 2.852, 5.646], [3.355, 4.049, 6.228], [0.933, 5.085, 10.355], [0.94, 9.397, 7.478], [4.732, 4.597, 5.54], [8.635, 9.6, 5.628], [7.638, 8.532, 9.509], [4.58, 9.596, 22.094], [0.399, 2.952, 18.849], [3.351, 0.987, 13.929], [5.912, 2.993, 17.907], [5.815, 6.269, 15.943], [7.349, 0.85, 23.854], [2.051, 9.594, 21.888], [0.809, 2.596, 23.476], [7.349, 7.852, 23.866], [8.38, 6.156, 18.328], [7.349, 4.345, 23.86], [4.906, 4.35, 23.902], [7.163, 9.618, 19.714], [4.905, 7.844, 23.905], [4.584, 2.598, 22.089], [8.429, 7.91, 20.269], [8.501, 0.936, 20.248], [8.43, 4.32, 20.186], [0.535, 5.786, 18.584], [0.862, 7.943, 20.081], [6.054, 2.597, 23.483], [9.827, 9.596, 22.097], [4.407, 4.34, 18.361], [3.36, 6.208, 18.36], [7.01, 2.694, 19.677], [4.907, 0.849, 23.905], [7.3, 6.105, 21.905], [6.052, 9.596, 23.486], [6.596, 4.476, 14.847], [3.361, 7.907, 20.206], [9.555, 4.454, 18.369], [0.804, 6.097, 23.479], [2.134, 2.395, 19.754], [2.134, 9.584, 19.707], [0.832, 0.666, 19.748], [3.466, 7.847, 22.374], [6.048, 6.098, 23.486], [2.978, 4.319, 20.142], [9.713, 8.692, 16.198], [8.713, 7.848, 22.387], [1.948, 3.588, 15.161], [7.299, 9.598, 21.901], [7.03, 6.153, 19.781], [4.583, 6.099, 22.086], [10.161, 4.35, 23.907], [3.261, 0.801, 20.318], [2.102, 7.85, 23.852], [5.81, 4.432, 19.955], [9.829, 6.1, 22.093], [2.022, 6.283, 19.818], [9.782, 1.115, 18.609], [4.378, 7.658, 16.173], [3.469, 4.348, 22.371], [6.191, 9.286, 17.76], [5.942, 7.898, 19.853], [2.056, 2.599, 21.888], [8.656, 9.812, 18.266], [2.102, 4.344, 23.845], [4.554, 7.949, 18.31], [3.471, 0.847, 22.371], [8.717, 4.349, 22.386], [10.162, 0.848, 23.905], [9.832, 2.6, 22.093], [0.807, 9.594, 23.478], [10.486, 0.698, 16.66], [8.719, 0.848, 22.383], [2.102, 0.845, 23.842], [6.057, 0.863, 19.553], [7.732, 9.558, 16.276], [2.053, 6.103, 21.892], [10.16, 7.845, 23.91], [7.304, 2.603, 21.899], [1.228, 1.893, 13.898], [8.107, 9.714, 14.281], [3.36, 2.568, 18.181], [6.799, 8.329, 13.326], [2.382, 6.034, 14.626], [0.471, 0.212, 12.66], [1.46, 9.365, 15.186], [10.07, 8.663, 13.734], [0.073, 4.929, 14.687], [3.096, 8.088, 14.351], [3.016, 0.014, 11.53], [9.849, 7.78, 18.558], [9.32, 4.5, 16.428], [8.436, 2.591, 18.115], [8.034, 2.834, 15.688], [4.193, 4.767, 16.236], [5.05, 0.925, 17.624], [9.719, 2.882, 14.354], [3.596, 9.699, 18.231], [9.72, 6.625, 13.841]]}, "structure_after_r2SCAN": {"cell_angstrom": [10.5, 10.5, 29.0], "elements": "O O O O Si O O Si Si Si O O Si O O O O Si Si O O O O O Si Si O Si O O O O O Si Si Si O Si Si Si Si O O O O O O Si O O O O O O O O O O Si Si Si O O Si O O Si O O O Si O O O O O Hf O O Hf O O O O Hf O O O O O O O Hf O Hf O Hf O O Hf O O Hf Hf Hf Hf O Hf Hf O O Hf O O Hf O O O O O O Hf Hf O Hf O O O O O Hf Hf Hf O O Hf O Hf O O Hf O O O Gd O O Gd O O O Gd Gd Gd O Gd O O Gd O Gd O O O", "tags": "10110100000110001001000101100101011111111000110110010101111011101001000121111222212212211111221112221112111221121212212121112112121222221221122211111111111111111111", "positions_angstrom": [[5.974, 6.483, 17.785], [8.428, 9.501, 7.237], [1.233, 2.69, 9.419], [1.17, 9.67, 17.718], [6.46, 1.243, 5.76], [5.534, 6.708, 13.598], [7.334, 5.438, 5.477], [0.918, 10.482, 6.274], [5.293, 10.36, 8.005], [8.407, 6.592, 5.936], [3.147, 2.494, 5.843], [7.661, 4.092, 9.75], [8.526, 7.723, 10.526], [2.041, 4.934, 5.814], [6.105, 4.55, 7.727], [6.341, 0.931, 7.353], [5.337, 0.086, 9.589], [0.314, 2.493, 8.087], [7.405, 8.448, 7.932], [1.002, 10.159, 10.08], [0.814, 1.424, 6.997], [8.409, 8.034, 5.105], [5.873, 8.886, 7.544], [5.249, 5.242, 9.923], [0.693, 5.272, 6.681], [4.172, 0.58, 12.683], [5.358, 1.4, 11.881], [3.574, 0.929, 5.888], [9.287, 2.164, 8.48], [5.077, 2.685, 9.486], [3.861, 0.274, 7.364], [4.802, 9.605, 13.111], [2.281, 0.068, 5.376], [1.215, 9.06, 9.012], [0.605, 10.108, 16.29], [6.738, 5.082, 10.639], [4.268, 4.416, 13.634], [0.826, 6.46, 9.474], [8.517, 2.705, 9.851], [3.259, 4.879, 14.866], [1.603, 10.169, 11.692], [7.872, 6.982, 7.428], [10.147, 10.115, 5.326], [5.003, 0.852, 5.09], [8.662, 8.63, 11.807], [1.914, 7.741, 9.557], [0.218, 3.897, 7.346], [5.788, 1.483, 10.34], [1.489, 3.334, 12.175], [9.927, 5.966, 5.91], [1.153, 6.205, 7.909], [6.989, 1.247, 16.06], [7.592, 0.254, 5.1], [1.716, 8.711, 12.378], [3.555, 4.084, 7.854], [7.411, 1.601, 10.269], [7.13, 8.115, 15.402], [6.453, 4.529, 12.125], [0.762, 3.514, 10.799], [6.264, 4.364, 6.095], [5.734, 5.066, 13.472], [9.949, 7.352, 9.72], [7.569, 6.452, 10.827], [4.898, 4.13, 8.768], [9.679, 3.1, 10.896], [6.743, 2.852, 5.646], [3.355, 4.049, 6.228], [0.875, 5.149, 10.355], [0.94, 9.397, 7.478], [4.732, 4.597, 5.54], [8.635, 9.6, 5.628], [7.629, 8.591, 9.491], [4.735, 10.046, 21.883], [0.528, 3.354, 18.649], [3.451, 1.247, 13.921], [6.052, 3.426, 17.762], [5.926, 6.616, 15.819], [7.504, 1.3, 23.643], [2.206, 10.045, 21.677], [0.964, 3.047, 23.265], [7.504, 8.303, 23.654], [8.506, 6.536, 18.131], [7.504, 4.796, 23.649], [5.06, 4.801, 23.691], [7.297, 10.026, 19.539], [5.06, 8.295, 23.694], [4.739, 3.049, 21.878], [8.57, 8.352, 20.064], [8.677, 1.381, 20.052], [8.581, 4.746, 19.991], [0.671, 6.176, 18.459], [1.033, 8.38, 19.874], [6.209, 3.047, 23.272], [9.982, 10.046, 21.886], [4.541, 4.761, 18.231], [3.503, 6.628, 18.188], [7.159, 3.123, 19.506], [5.062, 1.299, 23.694], [7.455, 6.556, 21.694], [6.207, 10.046, 23.275], [6.697, 4.823, 14.778], [3.509, 8.347, 20.011], [9.704, 4.86, 18.173], [0.959, 6.547, 23.268], [2.255, 2.834, 19.57], [2.274, 10.029, 19.517], [0.98, 1.107, 19.557], [3.621, 8.297, 22.162], [6.203, 6.548, 23.275], [3.129, 4.757, 19.955], [9.805, 9.11, 16.03], [8.868, 8.299, 22.176], [2.082, 3.82, 15.098], [7.454, 10.048, 21.69], [7.174, 6.558, 19.6], [4.738, 6.549, 21.875], [10.316, 4.801, 23.696], [3.405, 1.251, 20.101], [2.257, 8.3, 23.641], [5.958, 4.858, 19.803], [9.984, 6.551, 21.882], [2.172, 6.716, 19.636], [9.919, 1.539, 18.438], [4.501, 8.005, 16.03], [3.624, 4.798, 22.16], [6.314, 9.661, 17.607], [6.092, 8.304, 19.689], [2.21, 3.05, 21.677], [8.758, 10.272, 18.067], [2.257, 4.794, 23.634], [4.694, 8.35, 18.165], [3.626, 1.297, 22.16], [8.872, 4.799, 22.174], [10.317, 1.299, 23.694], [9.986, 3.051, 21.882], [0.962, 10.045, 23.267], [10.578, 1.155, 16.395], [8.874, 1.298, 22.172], [2.257, 1.295, 23.631], [6.234, 1.282, 19.385], [7.801, 9.932, 16.134], [2.208, 6.554, 21.681], [10.315, 8.295, 23.698], [7.459, 3.053, 21.688], [1.242, 2.01, 14.024], [8.144, 10.072, 14.134], [3.481, 3.022, 18.008], [6.83, 8.652, 13.208], [2.473, 6.269, 14.465], [0.506, 0.477, 12.515], [1.539, 9.8, 15.01], [10.11, 8.961, 13.62], [0.206, 5.166, 14.415], [3.163, 8.364, 14.252], [3.062, 0.326, 11.476], [9.988, 8.182, 18.366], [9.513, 4.868, 16.235], [8.574, 3.004, 17.942], [8.124, 3.183, 15.576], [4.3, 5.135, 16.114], [5.136, 1.342, 17.471], [9.777, 3.144, 14.197], [3.714, 10.079, 18.044], [9.803, 6.903, 13.657]]}, "run_times": ["melt and quench of 2 cells with the learned potential PET-MAD, 64 runs (164 atoms): 2,354 to 4,982 s each on 4 vCPUs (AMD EPYC, Intel Xeon).", "r²SCAN relaxation in VASP, 128 runs (164 atoms): 1,077 to 14,718 s each on 16 vCPUs (AMD EPYC, Intel Xeon).", "HSE06 single point in VASP, 4 runs (164 atoms): 1,086 to 1,858 s each on 16 vCPUs (AMD EPYC)."]}